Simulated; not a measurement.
{"series": "Permittivity and gap: a (hkl) superlattice of perovskite BaTiO₃ and BaZrO₃, with 3 and 1 planes of cations in turn, stress-free", "what_changes": "the layers' plane", "about": "These values are gathered from the members' own records, and the series may have further members that aren't given here. A pair of members is compared in the methods that have both. The methods disagree on it if two put it in opposite orders, each by more than any stated margin, and it's otherwise too close to tell if one is within that margin. Signs are counted likewise. A percentage is null where the mean size is within the margin. Agreement between methods doesn't show that they're right.", "quantities": [{"quantity": "1000 over the static permittivity normal to the layers", "methods_and_checks": ["DFT in VASP at 0 K, in small ordered cells, from structures that the learned potential PET-MAD proposed. Each functional has its own relaxations. A ferroelectric cell's permittivity is that of one frozen domain. So a dopant or strain that makes it more polar can lower it here, and yet raise it at room temperature, by bringing the Curie point nearer. No such permittivity has a check against measurements. Of the checks against measurements that bear on such cells, r²SCAN+rVV10 passed 2 and missed 2, as the members' records say. None was of a superlattice."], "members": [{"member": "(001)", "note": "By formal charges, its ions' shifts give a polarisation in µC/cm² of 23.2 in r²SCAN+rVV10, 22.7 in PBEsol and 19.2 in the LDA. Its own record lists a doubt.", "r²SCAN+rVV10": 11.7, "PBEsol": 9.8, "LDA": 10.3}, {"member": "(110)", "note": "By formal charges, its ions' shifts give a polarisation in µC/cm² of 20.4 in r²SCAN+rVV10, 21 in PBEsol and 18.8 in the LDA. Its own record lists a doubt.", "r²SCAN+rVV10": 6.9, "PBEsol": 6.2, "LDA": 8.2}, {"member": "(111)", "note": "By formal charges, its ions' shifts give a polarisation in µC/cm² of 14.9 in r²SCAN+rVV10, 14.7 in PBEsol and 8.6 in the LDA. Its own record lists a doubt.", "r²SCAN+rVV10": 11.0, "PBEsol": 9.3, "LDA": 5.7}], "agreement": {"margin": 0.3, "all methods": {"on_each_member's_sign": {"agree": 3, "disagree": 0}, "on_each_pair's_order": {"agree": 2, "disagree": 1}}, "PBEsol against r²SCAN+rVV10": {"on_each_member's_sign": {"agree": 3, "disagree": 0}, "on_each_pair's_order": {"agree": 3, "disagree": 0}, "mean_difference": -1.43, "mean_absolute_difference_as_percent_of_the_mean_size": 14.5, "mean_absolute_difference_in_changes_between_members_as_percent_of_their_mean_size": 25.0}, "LDA against r²SCAN+rVV10": {"on_each_member's_sign": {"agree": 3, "disagree": 0}, "on_each_pair's_order": {"agree": 2, "disagree": 1}, "mean_difference": -1.8, "mean_absolute_difference_as_percent_of_the_mean_size": 27.0, "mean_absolute_difference_in_changes_between_members_as_percent_of_their_mean_size": 137.5}}}, {"quantity": "1000 over the mean static permittivity", "methods_and_checks": ["DFT in VASP at 0 K, in small ordered cells, from structures that the learned potential PET-MAD proposed. Each functional has its own relaxations. A ferroelectric cell's permittivity is that of one frozen domain. So a dopant or strain that makes it more polar can lower it here, and yet raise it at room temperature, by bringing the Curie point nearer. No such permittivity has a check against measurements. Of the checks against measurements that bear on such cells, r²SCAN+rVV10 passed 2 and missed 2, as the members' records say. None was of a superlattice."], "members": [{"member": "(001)", "note": "By formal charges, its ions' shifts give a polarisation in µC/cm² of 23.2 in r²SCAN+rVV10, 22.7 in PBEsol and 19.2 in the LDA. Its own record lists a doubt.", "r²SCAN+rVV10": 21.3, "PBEsol": 18.2, "LDA": 17.9}, {"member": "(110)", "note": "By formal charges, its ions' shifts give a polarisation in µC/cm² of 20.4 in r²SCAN+rVV10, 21 in PBEsol and 18.8 in the LDA. Its own record lists a doubt.", "r²SCAN+rVV10": 7.7, "PBEsol": 7.2, "LDA": 10.3}, {"member": "(111)", "note": "By formal charges, its ions' shifts give a polarisation in µC/cm² of 14.9 in r²SCAN+rVV10, 14.7 in PBEsol and 8.6 in the LDA. Its own record lists a doubt.", "r²SCAN+rVV10": 9.8, "PBEsol": 8.4, "LDA": 3.5}], "agreement": {"margin": 0.4, "all methods": {"on_each_member's_sign": {"agree": 3, "disagree": 0}, "on_each_pair's_order": {"agree": 2, "disagree": 1}}, "PBEsol against r²SCAN+rVV10": {"on_each_member's_sign": {"agree": 3, "disagree": 0}, "on_each_pair's_order": {"agree": 3, "disagree": 0}, "mean_difference": -1.67, "mean_absolute_difference_as_percent_of_the_mean_size": 12.9, "mean_absolute_difference_in_changes_between_members_as_percent_of_their_mean_size": 19.1}, "LDA against r²SCAN+rVV10": {"on_each_member's_sign": {"agree": 3, "disagree": 0}, "on_each_pair's_order": {"agree": 2, "disagree": 1}, "mean_difference": -2.37, "mean_absolute_difference_as_percent_of_the_mean_size": 31.7, "mean_absolute_difference_in_changes_between_members_as_percent_of_their_mean_size": 65.4}}}, {"quantity": "the permittivity between fields of ±1 MV/cm normal to the layers", "methods_and_checks": ["DFT in VASP at 0 K, in small ordered cells, from structures that the learned potential PET-MAD proposed. Each functional has its own relaxations. Of the checks against measurements that bear on such cells, r²SCAN+rVV10 passed none and missed 1, as the members' records say. None was of a superlattice."], "members": [{"member": "(001)", "note": "Its own record lists a doubt.", "r²SCAN+rVV10": 81.0, "PBEsol": 91.9, "LDA": 90.3}, {"member": "(110)", "note": "Its own record lists a doubt.", "r²SCAN+rVV10": 122.0, "PBEsol": 132.0, "LDA": 110.0}, {"member": "(111)", "note": "The field switches it in every functional. Its own record lists a doubt.", "r²SCAN+rVV10": 148.0, "PBEsol": 159.0, "LDA": 219.0}], "agreement": {"margin": 4.4, "all methods": {"on_each_member's_sign": {"agree": 3, "disagree": 0}, "on_each_pair's_order": {"agree": 3, "disagree": 0}}, "PBEsol against r²SCAN+rVV10": {"on_each_member's_sign": {"agree": 3, "disagree": 0}, "on_each_pair's_order": {"agree": 3, "disagree": 0}, "mean_difference": 10.6, "mean_absolute_difference_as_percent_of_the_mean_size": 9.1, "mean_absolute_difference_in_changes_between_members_as_percent_of_their_mean_size": 1.5}, "LDA against r²SCAN+rVV10": {"on_each_member's_sign": {"agree": 3, "disagree": 0}, "on_each_pair's_order": {"agree": 3, "disagree": 0}, "mean_difference": 22.8, "mean_absolute_difference_as_percent_of_the_mean_size": 26.3, "mean_absolute_difference_in_changes_between_members_as_percent_of_their_mean_size": 123.9}}}, {"quantity": "the gap, in eV", "methods_and_checks": ["DFT in VASP at 0 K, in small ordered cells, from structures that the learned potential PET-MAD proposed. Each functional has its own relaxations, but for the hybrids and any G₀W₀, which are on the r²SCAN+rVV10 structures. Of the checks against measurements that bear on such cells, HSE06 passed 1 and missed none, as the members' records say. None was of a superlattice."], "members": [{"member": "(001)", "note": "Its own record lists a doubt.", "r²SCAN+rVV10": 2.93, "PBEsol": 2.49, "LDA": 2.38, "HSE06": 4.05, "dielectric-dependent hybrid": 4.19}, {"member": "(110)", "note": "Its own record lists a doubt.", "r²SCAN+rVV10": 2.49, "PBEsol": 2.08, "LDA": 2.07, "HSE06": 3.61, "dielectric-dependent hybrid": 3.68}, {"member": "(111)", "note": "Its own record lists a doubt.", "r²SCAN+rVV10": 2.63, "PBEsol": 2.22, "LDA": 2.11, "HSE06": 3.74, "dielectric-dependent hybrid": 3.76}], "agreement": {"margin": 0.02, "all methods": {"on_each_member's_sign": {"agree": 3, "disagree": 0}, "on_each_pair's_order": {"agree": 3, "disagree": 0}}, "PBEsol against r²SCAN+rVV10": {"on_each_member's_sign": {"agree": 3, "disagree": 0}, "on_each_pair's_order": {"agree": 3, "disagree": 0}, "mean_difference": -0.42, "mean_absolute_difference_as_percent_of_the_mean_size": 15.7, "mean_absolute_difference_in_changes_between_members_as_percent_of_their_mean_size": 6.8}, "LDA against r²SCAN+rVV10": {"on_each_member's_sign": {"agree": 3, "disagree": 0}, "on_each_pair's_order": {"agree": 3, "disagree": 0}, "mean_difference": -0.497, "mean_absolute_difference_as_percent_of_the_mean_size": 18.5, "mean_absolute_difference_in_changes_between_members_as_percent_of_their_mean_size": 29.5}, "HSE06 against r²SCAN+rVV10": {"on_each_member's_sign": {"agree": 3, "disagree": 0}, "on_each_pair's_order": {"agree": 3, "disagree": 0}, "mean_difference": 1.12, "mean_absolute_difference_as_percent_of_the_mean_size": 41.6, "mean_absolute_difference_in_changes_between_members_as_percent_of_their_mean_size": 2.3}, "dielectric-dependent hybrid against r²SCAN+rVV10": {"on_each_member's_sign": {"agree": 3, "disagree": 0}, "on_each_pair's_order": {"agree": 3, "disagree": 0}, "mean_difference": 1.19, "mean_absolute_difference_as_percent_of_the_mean_size": 44.5, "mean_absolute_difference_in_changes_between_members_as_percent_of_their_mean_size": 29.5}}}]}